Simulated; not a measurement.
{"formula": "RbPdH", "space_group": "Cmcm", "property": "spin–orbit splittings at the band edges", "method": {"name": "r²SCAN with spin–orbit coupling", "program": "dft", "known_error": "In our tests on 11 semiconductors with no atom heavier than tellurium, r²SCAN's split-off energies were typically 5% under the measured ones (in Carrier and Wei, arXiv:cond-mat/0403409), while its gaps are usually too narrow, and its spin splittings have had only one test against measurement (Sakano et al., arXiv:1205.3005)."}, "notes": ["The bands, and so the gap, were made self-consistent with spin–orbit coupling, with no atom moved.", "The crystal has an inversion, which with time reversal keeps every level twofold, so no band's spins are split.", "Coordinates of k are in the reciprocal axes of the conventional cell."], "values": {"r²SCAN_gap_without_the_coupling_eV": 1.07, "r²SCAN_gap_with_the_coupling_eV": 1.02, "valence_top_at": "zone-boundary point k = (0, 1, 0)", "conduction_bottom_at": "zone-boundary point k = (0.5, 0.5, 0)", "valence_spin_splitting_meV": 0, "valence_spin_splitting_coefficient_α_eV_Å": 0, "conduction_spin_splitting_meV": 0, "conduction_spin_splitting_coefficient_α_eV_Å": 0}, "structure": {"cell": {"a": 5.764, "b": 9.225, "c": 5.48}, "sites": [["Rb", "4c", 0, 0.3293, 0.25], ["Pd", "4a", 0, 0, 0], ["H", "4c", 0, 0.8851, 0.25]], "relaxed_in": "r²SCAN", "starting_structure": "a guess, made by putting other elements into another crystal's structure, and relaxing or resizing it with learned potentials"}, "ground_state": {"method": "r²SCAN", "program": "dft", "energy_above_hull_meV_per_atom": 0, "magnetic_order": "none"}, "notes_on_the_results": {"notes": ["Without the coupling, neither edge is a threefold level that lies clear of the other bands, so no split-off energy is given.", "The remaining notes are on the crystal's structure and ground state.", "At its size, the gap in r²SCAN is typically 20 to 40% too narrow, by our tests, and can be under half the real one."]}, "run_times": {"this_property": ["r²SCAN+SOC single point with band energies (6 atoms, 72 k-points, with a search for the band edges over many further k-points): 6 s on 16 vCPUs (AMD EPYC)."]}}